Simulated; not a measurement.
{"material": "amorphous SiO₂/largely crystalline HfO₂ with an oxide layer of 50% Ba and 50% Yb", "family": "dipole layers between amorphous silica and largely crystalline hafnia", "design": {"dopant": "Ba", "codopant": "Yb", "share": 50}, "added_cations_1e14_per_cm2": {"Ba": 3.63, "Yb": 3.63}, "method": "Learned potentials made this structure. NEP89 quenched the two films, and PET-MAD relaxed them, and then, with every mass set to 25 u, melted the middle of the stack at 5000 K, held it at 3200 K for 4.5 ps, cooled it to 1400 K in 9 ps and then to 100 K, and relaxed it. r²SCAN in VASP at 420 eV (PAW, Γ point, dipole correction) then relaxed it for up to 12 steps, towards 0.12 eV/Å. Atoms tagged 0 stayed where the potentials put them, and those tagged 2 moved as one body. A threshold shift is the vacuum step of a blank, which is the same stack with a layer of HfO₂, less this stack's. The learned potential is poor for open 4f shells, so it melted Lu in place of Yb, and only the DFT relaxation tells the two apart. There Yb is trivalent, with its 4f electrons held in the core, so their levels are left out of the gap. Our DFT code has no PAW file of Eu, Gd or Yb with 4f in the core, so VASP calculated these cells. The undoped ones are our DFT code's.", "check_against_measurements": "This method missed its check: for six elements, differences between mean shifts were 0.32 V off, where 0.25 was allowed and predicting no change gives 0.44. That supports a large change's direction, and not its size. The other quantities are unchecked. No measured shift was compared for Ba. No measured shift was compared for Yb.", "limits": "There is no silicon channel, gate metal or fixed charge, and the layer was put at the interface by hand. The potentials have no explicit long-range electrostatics. PET-MAD's energies favour large dipoles more than r²SCAN's do, so it probably exaggerates differences between layers. The slab's free faces can set its gap. The melt's height is fixed by an assumed volume for each oxide, which the added thickness mostly repeats.", "note": "This is one small glass. Its step scatters from glass to glass by 0.6 to 1.2 V, depending on the layer, so only the mean of many is a prediction. A state's shares are of its weight inside VASP's PAW spheres, and another division would give other shares.", "zero_of_the_shifts": "The blank only adds HfO₂ to HfO₂, which should shift nothing, yet its vacuum step lies 0.26 ± 0.05 V from that of the stack with no layer, for an unknown cause. So the zero of these shifts is unsure by about that much, and those from the blank were mostly more negative than the measured ones.", "threshold_shift_of_all_cells_V": {"mean": -0.922, "standard_error": 0.08, "cells": 127, "mean_from_the_stack_with_no_layer": -0.654}, "r2SCAN": {"vacuum_step_hafnia_less_silica_eV": -0.8, "slab_gap_eV": 4.475, "highest_filled_state_shares": {"Si": 0.0, "O": 0.92, "Hf": 0.07, "Yb": 0.01, "Ba": 0.0}, "lowest_empty_state_shares": {"Si": 0.0, "O": 0.15, "Hf": 0.85, "Yb": 0.0, "Ba": 0.0}, "threshold_shift_V": -0.978, "largest_force_left_eV_per_angstrom": 0.102, "dopants": {"Ba": {"effective_coordination_number": 6.17, "oxygen_bond_angstrom": 2.773, "share_of_its_oxygens_on_Si": 0.82, "share_of_its_oxygens_on_Hf": 0.29}, "Yb": {"effective_coordination_number": 5.05, "oxygen_bond_angstrom": 2.181, "share_of_its_oxygens_on_Si": 0.65, "share_of_its_oxygens_on_Hf": 0.5}}, "Si_O_Si_bridges": 39, "oxygens_on_one_Si": 18, "O_O_bonds": 0}, "structure_from_the_learned_potentials": {"cell_angstrom": [10.5, 10.5, 29.0], "elements": "Si O O Si O O O O O O O O O O Si O O O O Si O Si O Si O O O Si O O Si O Si Si O O O O O Si O O Si Si Si Si Si O O O O O O Si Si O O O Si Si Si Si O O O O O O Si Si O O O O O Hf O O Hf Hf O O O Hf Hf O Hf O Hf O O Hf O O O O O O O O O O Hf Hf O Hf O Hf Hf Hf O O Hf O O O O O O O O Hf O O O O O O Hf O O Hf O Hf Hf O Hf O Hf Hf Hf O O O Yb O Yb O O O Ba Ba Yb O Yb O Ba O O O Ba O", "tags": "011000001100101101111111010100100110011011101011111001101100001100000110122221121212221222111222221221211121111121112211121121211222111122212122111111111111111111", "positions_angstrom": [[5.218, 5.362, 7.881], [3.773, 5.439, 11.698], [9.526, 5.989, 9.876], [4.324, 3.213, 5.992], [1.137, 1.319, 5.808], [6.629, 0.207, 6.01], [0.399, 10.289, 7.962], [4.559, 6.758, 7.322], [2.494, 4.223, 9.813], [4.093, 2.883, 13.801], [2.836, 3.386, 5.35], [2.194, 7.564, 6.538], [0.839, 8.027, 9.754], [7.838, 1.337, 8.127], [1.537, 3.02, 9.243], [0.076, 3.707, 9.379], [4.456, 1.588, 6.121], [9.146, 9.281, 9.824], [7.796, 9.131, 12.247], [9.296, 2.871, 15.763], [5.348, 5.352, 9.502], [4.483, 9.799, 9.369], [6.34, 5.242, 11.954], [5.181, 1.592, 10.999], [0.028, 6.51, 5.389], [10.305, 10.171, 12.235], [10.154, 7.907, 7.543], [2.346, 4.797, 11.309], [5.563, 3.87, 5.116], [4.366, 4.037, 7.414], [2.466, 3.124, 13.809], [4.326, 9.26, 6.169], [7.028, 4.199, 5.818], [9.384, 4.64, 8.936], [1.224, 5.947, 11.412], [3.38, 8.829, 8.534], [7.637, 2.713, 6.026], [5.325, 8.816, 10.282], [4.74, 3.158, 11.028], [1.472, 2.885, 6.086], [6.235, 1.799, 14.911], [5.415, 1.037, 12.523], [1.725, 8.102, 16.228], [0.607, 7.782, 6.219], [5.127, 4.734, 11.062], [0.201, 0.11, 6.34], [9.219, 9.246, 11.523], [9.77, 7.663, 11.8], [0.14, 3.019, 16.688], [6.586, 1.657, 10.254], [1.0, 7.022, 15.297], [1.792, 2.91, 7.678], [9.182, 0.542, 6.029], [0.156, 6.878, 10.692], [7.98, 2.092, 9.581], [9.522, 5.233, 7.439], [4.083, 0.593, 10.336], [1.537, 1.726, 10.152], [10.381, 8.952, 8.775], [7.81, 1.194, 6.526], [5.103, 0.162, 6.562], [3.623, 8.076, 7.108], [8.054, 3.748, 9.226], [9.131, 1.753, 10.632], [5.194, 0.178, 8.17], [0.514, 9.245, 5.505], [6.644, 5.122, 7.113], [0.252, 3.848, 5.613], [9.777, 5.136, 5.852], [4.937, 1.503, 14.021], [3.236, 8.65, 16.081], [8.309, 4.967, 5.13], [8.886, 4.885, 18.284], [5.381, 8.563, 22.06], [5.382, 5.844, 21.875], [1.884, 7.098, 23.457], [1.883, 5.845, 21.875], [2.275, 10.221, 18.061], [8.711, 6.306, 19.648], [5.379, 1.843, 23.448], [7.162, 9.855, 20.251], [3.629, 0.55, 23.813], [3.729, 9.835, 20.172], [7.13, 9.681, 22.345], [0.131, 4.436, 22.363], [1.878, 3.318, 22.066], [3.705, 8.574, 18.306], [7.128, 2.99, 23.883], [8.878, 1.843, 23.451], [8.881, 3.321, 22.07], [9.453, 4.165, 14.798], [3.415, 3.346, 18.401], [1.729, 4.878, 18.009], [7.13, 8.245, 23.879], [1.874, 0.595, 21.862], [8.885, 5.849, 21.881], [8.878, 0.596, 21.862], [1.883, 8.565, 22.059], [8.765, 7.651, 17.723], [0.129, 2.99, 23.884], [5.379, 0.592, 21.861], [4.076, 0.291, 14.626], [3.631, 4.433, 22.355], [2.142, 0.672, 19.782], [0.219, 4.784, 20.282], [5.243, 5.919, 19.602], [3.632, 8.247, 23.878], [1.76, 6.18, 19.716], [7.208, 3.323, 18.689], [0.061, 3.642, 18.648], [6.91, 7.134, 19.373], [5.336, 4.25, 18.308], [5.382, 7.097, 23.458], [5.457, 9.53, 18.113], [3.474, 4.704, 20.139], [1.612, 1.774, 14.064], [7.128, 0.548, 23.818], [3.634, 5.802, 23.83], [0.129, 10.262, 20.052], [6.984, 1.93, 20.172], [6.224, 1.567, 17.905], [3.632, 9.681, 22.341], [7.103, 4.744, 20.214], [2.291, 4.418, 14.707], [7.132, 5.802, 23.835], [7.053, 9.512, 15.816], [8.882, 8.568, 22.067], [1.56, 2.45, 19.177], [7.373, 0.877, 16.394], [5.381, 3.317, 22.064], [0.139, 5.802, 23.838], [1.878, 1.843, 23.45], [9.066, 1.35, 15.258], [5.542, 0.52, 19.625], [6.771, 7.944, 17.265], [9.123, 2.435, 19.133], [0.133, 9.683, 22.343], [0.126, 0.548, 23.818], [8.884, 7.1, 23.464], [8.663, 0.642, 19.815], [7.131, 4.435, 22.36], [3.508, 7.221, 19.84], [3.629, 2.991, 23.879], [0.136, 8.246, 23.877], [10.363, 8.952, 18.244], [6.732, 6.953, 15.551], [0.766, 5.005, 15.811], [4.954, 6.98, 17.803], [1.886, 3.561, 12.29], [1.727, 7.595, 17.832], [5.495, 8.786, 13.709], [6.59, 4.621, 14.621], [0.345, 1.641, 11.81], [3.929, 1.821, 19.603], [2.39, 0.596, 15.903], [8.735, 10.484, 17.9], [9.268, 8.606, 14.612], [0.019, 7.317, 19.78], [0.711, 9.407, 16.162], [7.918, 3.05, 16.675], [7.106, 7.247, 10.315], [3.156, 2.322, 16.786]]}, "structure_after_r2SCAN": {"cell_angstrom": [10.5, 10.5, 29.0], "elements": "Si O O Si O O O O O O O O O O Si O O O O Si O Si O Si O O O Si O O Si O Si Si O O O O O Si O O Si Si Si Si Si O O O O O O Si Si O O O Si Si Si Si O O O O O O Si Si O O O O O Hf O O Hf Hf O O O Hf Hf O Hf O Hf O O Hf O O O O O O O O O O Hf Hf O Hf O Hf Hf Hf O O Hf O O O O O O O O Hf O O O O O O Hf O O Hf O Hf Hf O Hf O Hf Hf Hf O O O Yb O Yb O O O Ba Ba Yb O Yb O Ba O O O Ba O", "tags": "011000001100101101111111010100100110011011101011111001101100001100000110122221121212221222111222221221211121111121112211121121211222111122212122111111111111111111", "positions_angstrom": [[5.218, 5.362, 7.881], [3.677, 5.596, 11.573], [9.443, 6.034, 9.874], [4.324, 3.213, 5.992], [1.137, 1.319, 5.808], [6.629, 0.207, 6.01], [0.399, 10.289, 7.962], [4.559, 6.758, 7.322], [2.351, 4.425, 9.674], [3.904, 3.176, 13.555], [2.836, 3.386, 5.35], [2.194, 7.564, 6.538], [0.808, 8.062, 9.779], [7.838, 1.337, 8.127], [1.48, 3.099, 9.225], [-0.016, 3.705, 9.375], [4.456, 1.588, 6.121], [9.114, 9.321, 9.77], [7.714, 9.314, 12.163], [8.968, 3.575, 15.43], [5.354, 5.434, 9.485], [4.418, 9.856, 9.374], [6.21, 5.337, 11.974], [5.034, 1.736, 10.858], [0.028, 6.51, 5.389], [10.301, 10.272, 12.129], [10.154, 7.907, 7.543], [2.246, 4.98, 11.178], [5.563, 3.87, 5.116], [4.366, 4.037, 7.414], [2.296, 3.437, 13.631], [4.326, 9.26, 6.169], [7.028, 4.199, 5.818], [9.318, 4.677, 8.936], [1.127, 6.095, 11.447], [3.38, 8.829, 8.534], [7.637, 2.713, 6.026], [5.198, 8.947, 10.424], [4.585, 3.296, 10.873], [1.472, 2.885, 6.086], [6.006, 2.24, 14.707], [5.249, 1.235, 12.396], [1.436, 8.574, 15.964], [0.607, 7.782, 6.219], [5.039, 4.844, 11.024], [0.201, 0.11, 6.34], [9.159, 9.383, 11.475], [9.621, 7.761, 11.77], [-0.207, 3.613, 16.411], [6.445, 1.778, 10.14], [0.892, 7.431, 14.996], [1.792, 2.91, 7.678], [9.182, 0.542, 6.029], [0.034, 6.961, 10.704], [7.887, 2.148, 9.548], [9.522, 5.233, 7.439], [3.954, 0.705, 10.219], [1.506, 1.834, 10.172], [10.381, 8.952, 8.775], [7.81, 1.194, 6.526], [5.103, 0.162, 6.562], [3.623, 8.076, 7.108], [7.976, 3.799, 9.196], [8.995, 1.789, 10.629], [5.194, 0.178, 8.17], [0.514, 9.245, 5.505], [6.644, 5.122, 7.113], [0.252, 3.848, 5.613], [9.777, 5.136, 5.852], [4.747, 1.818, 13.844], [2.917, 9.211, 15.884], [8.309, 4.967, 5.13], [8.562, 5.483, 17.99], [5.037, 9.209, 21.716], [5.039, 6.49, 21.532], [1.541, 7.744, 23.114], [1.54, 6.491, 21.532], [1.818, 10.726, 17.815], [8.394, 6.928, 19.316], [5.035, 2.489, 23.105], [6.829, 10.48, 19.908], [3.286, 1.196, 23.47], [3.38, 10.45, 19.853], [6.786, 10.326, 22.002], [-0.212, 5.082, 22.02], [1.535, 3.964, 21.723], [3.36, 9.144, 18.072], [6.784, 3.636, 23.54], [8.534, 2.489, 23.108], [8.537, 3.967, 21.727], [9.251, 4.896, 14.535], [3.069, 3.917, 18.08], [1.438, 5.419, 17.686], [6.786, 8.89, 23.536], [1.531, 1.24, 21.519], [8.541, 6.495, 21.538], [8.534, 1.242, 21.519], [1.539, 9.211, 21.716], [8.436, 8.239, 17.493], [-0.215, 3.635, 23.541], [5.036, 1.238, 21.518], [3.84, 0.663, 14.463], [3.287, 5.079, 22.012], [1.795, 1.285, 19.478], [-0.107, 5.399, 19.95], [4.912, 6.479, 19.291], [3.289, 8.892, 23.535], [1.435, 6.768, 19.4], [6.899, 3.911, 18.378], [-0.279, 4.242, 18.34], [6.558, 7.726, 19.085], [5.004, 4.798, 17.948], [5.038, 7.742, 23.115], [5.088, 10.103, 17.831], [3.155, 5.286, 19.804], [1.383, 2.137, 13.949], [6.784, 1.194, 23.475], [3.291, 6.447, 23.487], [-0.212, 10.879, 19.771], [6.637, 2.56, 19.875], [6.09, 2.058, 17.605], [3.288, 10.327, 21.998], [6.744, 5.351, 19.875], [2.217, 4.822, 14.405], [6.788, 6.448, 23.492], [6.848, 10.024, 15.609], [8.538, 9.213, 21.724], [1.22, 3.049, 18.875], [7.265, 1.384, 16.09], [5.038, 3.963, 21.72], [-0.205, 6.448, 23.495], [1.534, 2.489, 23.107], [8.792, 2.067, 14.876], [5.223, 1.134, 19.296], [6.42, 8.535, 17.051], [8.789, 3.044, 18.825], [-0.211, 10.329, 22.0], [-0.217, 1.194, 23.475], [8.54, 7.746, 23.12], [8.326, 1.261, 19.491], [6.787, 5.081, 22.017], [3.175, 7.8, 19.578], [3.285, 3.636, 23.536], [-0.208, 8.892, 23.534], [10.099, 9.556, 17.966], [6.445, 7.45, 15.383], [0.674, 5.432, 15.507], [4.598, 7.553, 17.536], [1.741, 3.73, 12.1], [1.421, 8.089, 17.568], [5.24, 9.162, 13.413], [5.818, 5.02, 14.721], [0.222, 1.781, 11.787], [3.596, 2.39, 19.232], [2.124, 0.991, 15.697], [8.557, 11.087, 17.595], [8.85, 8.384, 14.546], [-0.29, 7.918, 19.481], [0.346, 9.797, 15.848], [7.589, 3.701, 16.342], [7.039, 7.356, 10.363], [2.837, 2.836, 16.488]]}, "run_times": ["melt and quench of 2 cells with the learned potential PET-MAD, 64 runs (162 atoms): 2,030 to 5,521 s each on 4 vCPUs (AMD EPYC, Intel Xeon).", "r²SCAN relaxation in VASP, 128 runs (162 atoms): 865 to 6,816 s each on 16 vCPUs (AMD EPYC, Intel Xeon).", "HSE06 single point in VASP, 4 runs (162 atoms): 1,138 to 2,024 s each on 16 vCPUs (AMD EPYC, Intel Xeon)."]}